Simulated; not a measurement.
{"formula": "MnPd6Ag3", "space_group": "P2_1/m", "property": "Bader charges", "method": {"name": "r²SCAN, with Bader's analysis of the density", "program": "our DFT code", "known_error": "In our tests on over 100 crystals, our DFT code's and VASP's mean charges of an element differed by 0.01 e in the median, and by about 0.3 e at most, in perchlorates, where our DFT code's match a calculation with all the electrons."}, "notes": ["Sites are numbered by element in the order of the structure's list, and are given only where an element's atoms differ by 0.05 e or more.", "A Bader charge is not an oxidation state: in a salt it's usually smaller, and in an alloy it also counts how the atoms share the space.", "Our own script averages the atoms' charges, and gives any maximum of the density on a bond between two like atoms of a non-metal or metalloid to those atoms.", "Electrons between the atoms, as in an electride, count as an atom's unless the density has a maximum there.", "The remaining notes are on the crystal's structure and ground state.", "r²SCAN can give a metal moments that are too large, or that the real one lacks, and can choose the wrong order."], "values": {"mean_charges_e": {"Mn": 0.9, "Pd": -0.2, "Ag": 0.1}, "charges_of_unlike_sites_e": {"Pd1": -0.12, "Pd2": -0.17, "Pd3": -0.18, "Pd4": -0.08, "Pd5": -0.33, "Pd6": -0.32}, "mean_basin_volumes_Å3": {"Mn": 11.3, "Pd": 16.4, "Ag": 15.5}}, "structure": {"cell": {"a": 7.433, "b": 4.594, "c": 9.829, "beta": 111.5}, "sites": [["Mn", "2e", 0.1152, 0.25, 0.0773], ["Pd", "2e", 0.1098, 0.25, 0.5705], ["Pd", "2e", 0.3002, 0.25, 0.365], ["Pd", "2e", 0.4956, 0.25, 0.1697], ["Pd", "2e", 0.5132, 0.25, 0.6743], ["Pd", "2e", 0.7228, 0.25, 0.9753], ["Pd", "2e", 0.9169, 0.25, 0.7823], ["Ag", "2e", 0.3171, 0.25, 0.8711], ["Ag", "2e", 0.7028, 0.25, 0.4743], ["Ag", "2e", 0.9031, 0.25, 0.2735]], "relaxed_in": "r²SCAN", "starting_structure": "a calculated one from the Alexandria database"}, "ground_state": {"method": "r²SCAN", "program": "our DFT code", "energy_above_hull_meV_per_atom": 46, "magnetic_order": "antiferromagnetic"}, "run_times": {"this_property": ["Our DFT code, r²SCAN single point with Bader charges (20 atoms, 288 k-points, spin-polarised): 4.7 min on 16 vCPUs (Intel Xeon)."]}}